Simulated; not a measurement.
{"material": "amorphous In₇₅Sn₁₅Ga₁₀ oxide", "nominal_atomic_percent": {"Ga": 3.88, "In": 29.13, "O": 61.17, "Sn": 5.83}, "how_its_cells_were_made": "The learned potential PET-MAD-S 1.6 cooled 6 melts of about 103 atoms (starting temperature 3100 to 3400 K) at 69 to 220 K/ps, with its pressure corrected to DFT's, to 45% of their starting temperature, and then to 300 K in a few ps. VASP, in r²SCAN+rVV10 without spin, then relaxed each glass's atoms and volume at 0 K. Springs kept the hot anions from pairing. So fast a quench leaves more disorder than a real glass has, and the composition may really crystallise or unmix.", "cell": "Number 1 of 6. One cell's values scatter about the glass's.", "atoms_in_the_cell": {"Ga": 4, "In": 30, "O": 63, "Sn": 6}, "structure": {"method": "A learned potential's quench, last relaxed in r²SCAN+rVV10 by our DFT code.", "cubic_cell_side_angstrom": 10.939, "positions_angstrom": {"Ga": [[9.52, 4.59, 9.6], [5.68, 9.67, 9.21], [9.78, 2.97, 6.46], [6.94, 3.45, 10.16]], "In": [[6.5, 8.78, 2.28], [3.21, 1.99, 3.08], [6.81, 5.07, 7.05], [0.06, 2.55, 3.68], [1.85, 1.76, 6.28], [1.84, 8.1, 6.63], [8.49, 1.95, 1.55], [4.82, 6.98, 4.65], [10.48, 1.63, 9.48], [1.43, 4.57, 8.67], [4.36, 3.19, 7.84], [9.84, 6.99, 7.29], [4.49, 10.61, 6.14], [10.38, 10.41, 6.67], [10.78, 7.83, 4.22], [4.35, 7.15, 7.85], [0.87, 7.6, 9.87], [10.7, 4.84, 1.39], [5.45, 4.8, 2.35], [8.84, 5.02, 4.22], [4.06, 5.49, 10.39], [7.29, 1.1, 7.47], [7.2, 6.7, 10.11], [9.53, 7.55, 1.3], [5.62, 0.64, 0.73], [3.42, 9.19, 0.59], [2.54, 10.82, 8.91], [7.46, 8.73, 6.3], [1.96, 5.01, 5.12], [8.71, 9.75, 9.92]], "O": [[9.12, 5.76, 0.19], [5.92, 1.12, 5.75], [8.5, 5.87, 6.17], [7.66, 8.2, 0.58], [6.9, 10.67, 10.13], [7.75, 4.97, 8.97], [0.57, 6.56, 5.81], [1.89, 10.22, 1.98], [1.46, 1.23, 10.2], [7.83, 1.92, 3.74], [6.05, 5.05, 0.21], [3.18, 3.57, 9.59], [5.03, 2.89, 3.27], [1.31, 2.17, 2.01], [0.93, 0.47, 7.72], [7.44, 10.83, 2.0], [3.25, 6.6, 6.12], [1.05, 9.5, 5.2], [3.23, 4.49, 1.16], [5.88, 6.89, 2.85], [7.94, 2.96, 6.49], [10.7, 1.52, 5.68], [2.02, 2.93, 4.54], [0.77, 6.68, 0.88], [3.03, 0.49, 4.6], [3.69, 5.51, 3.65], [1.06, 5.05, 3.08], [10.43, 4.06, 5.13], [5.07, 5.25, 8.47], [4.79, 9.92, 1.92], [6.63, 2.46, 0.79], [6.17, 2.46, 8.77], [2.29, 3.81, 6.96], [8.43, 10.87, 5.91], [4.33, 10.58, 10.07], [10.7, 5.9, 8.88], [3.44, 9.21, 7.52], [9.61, 6.5, 3.08], [0.3, 8.51, 7.98], [10.44, 3.33, 8.17], [7.19, 9.21, 4.22], [1.98, 9.27, 10.16], [10.38, 9.01, 10.93], [3.58, 1.2, 7.43], [9.52, 3.56, 2.46], [3.78, 1.61, 1.09], [10.01, 9.12, 2.7], [6.02, 7.16, 6.42], [10.04, 0.72, 3.02], [5.33, 3.93, 6.13], [1.91, 7.77, 3.36], [5.44, 7.86, 9.54], [6.89, 4.59, 3.96], [9.14, 0.32, 8.41], [8.84, 3.01, 10.36], [9.74, 0.63, 0.31], [6.18, 10.05, 7.46], [8.27, 8.05, 8.55], [4.2, 9.02, 4.72], [2.54, 6.41, 9.07], [0.62, 3.88, 10.62], [9.52, 8.53, 5.85], [3.65, 7.12, 0.86]], "Sn": [[2.42, 6.19, 2.15], [8.25, 10.91, 3.89], [2.29, 2.72, 0.31], [10.9, 10.5, 1.52], [6.35, 2.8, 4.77], [2.54, 9.64, 3.8]]}}, "density": {"method": "The volume that VASP's r²SCAN+rVV10 gave after the learned potential's quench.", "known_error": "It was 4% from the measured density (root mean square) in 45 oxide glasses and dense films.", "g_per_cm3": 6.9}, "thermal_conductivity": {"method": "Calculated by the harmonic theory of Allen and Feldman, in r²SCAN+rVV10 without spin, by our plane-wave PAW DFT code. That relaxed the cell's atoms again at its volume, to 0.003 eV/Å, and found its force constants by perturbation theory, at 500 eV and Γ. They were interpolated to 4×4×4 wavevectors, with the long-ranged forces of the Born charges. A mode's diffusivity sums its couplings to the others by the heat flux, and we gave that sum's delta function a Gaussian's standard deviation of 1 meV, which is four spacings of the lower half of the modes. The modes have Bose–Einstein statistics, and the structure is frozen at every temperature. Anharmonicity, the long free paths of sound waves, any electrons' heat and a film's interfaces are left out.", "known_error": "It usually reads low, and it failed its check on films. For about 55 bulk oxide glasses at room temperature, it gave a median 0.8 of the measured value, and 0.65 to 1.1 for eight in ten. About a quarter of those were measured as diffusivities, which we multiplied by our own heat capacities. For 19 oxide and nitride films the median was 0.8 too, but that range was 0.5 to 1.6, and it predicted the changes between one laboratory's films no better than assuming none. In–Zn and In–Ga–Zn oxides read 0.45 to 0.75, and no oxide of Hf or Zr could be checked. Other temperatures are nearly unchecked, and the cold values can be much lower still, as Si₃N₄'s was at 100 K.", "at_300_k_w_per_m_k": 0.851, "along_x_y_and_z_at_300_k_w_per_m_k": [0.833, 0.841, 0.879], "by_temperature_w_per_m_k": {"100 K": 0.472, "150 K": 0.624, "200 K": 0.729, "250 K": 0.801, "300 K": 0.851, "400 K": 0.911, "500 K": 0.943, "600 K": 0.962}}, "dielectric_response": {"method": "Perturbation theory in r²SCAN+rVV10 by our DFT code, on a shifted 2×2×2 mesh, with the ions' part from the harmonic modes at Γ. One soft mode can dominate that part in a cell.", "known_error": "These weren't themselves checked against measurements. In 356 oxide cells both constants were a median 2% above those of a method in VASP, whose static constant erred by about 25% against measured oxides. That one was 1.6 to 1.8 times too high for five of nine films with much La or Zr, and only 0.4 to 0.6 of the four highest measured constants, those of Nb₂O₅, SrTa₂O₆, LaLuO₃ and a bismuth borate.", "electronic_dielectric_constant": 4.44, "static_dielectric_constant": 16.3, "mean_born_charges_e": {"Ga": 2.99, "In": 3.33, "O": -2.16, "Sn": 3.99}}, "notes_on_the_results": {"remarks": ["4 of the 6 melts showed Bragg peaks at first, and ended amorphous only when cooled again, faster."]}, "run_times": ["r²SCAN+rVV10 relaxation, perturbation theory with a field and Allen–Feldman sums in our DFT code (103 atoms): 648 s on 16 vCPUs (AMD EPYC)."]}